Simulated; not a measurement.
{"formula": "Na2Mg(CO3)2", "space_group": "R-3", "property": "effective masses", "method": {"name": "r²SCAN without spin–orbit coupling or phonons, as the bare bands' conductivity masses, averaged over each edge's carriers at 300 K", "program": "The DFT code and BoltzTraP2 26.3.1", "known_error": "We have no test on bands as narrow as its holes', whose masses depend strongly on the functional, and whose real carriers often hop as small polarons, while in our tests the electrons' masses of 12 semiconductors were 8% off HSE06's."}, "notes": ["A carrier's mass is the harmonic mean over directions.", "The distance to the next band is the least at one k-point, among the states within 0.1 eV of the edge.", "Values are capped at 50 mₑ. A heavier mass is only rough, and the interpolation's noise can make it far too light.", "Coordinates of k are in the reciprocal axes of the conventional cell.", "The remaining notes are on the crystal's structure and ground state.", "The gap in r²SCAN is typically 20 to 30% too narrow, by our tests."], "values": {"electron_mass_mₑ": 1.3, "electron_masses_by_direction_mₑ": {"in the ab plane": 1.1, "along c": 2.0}, "electron_density_of_states_mass_mₑ": 1.3, "effective_density_of_conduction_states_at_300_K_per_cm3": 3.6e+19, "conduction_bottom_at": "Γ", "distance_to_the_next_conduction_band_eV": 0.82, "hole_mass_mₑ": 25, "hole_masses_by_direction_mₑ": {"in the ab plane": 19, "along c": "over 50"}, "hole_density_of_states_mass_mₑ": 25, "effective_density_of_valence_states_at_300_K_per_cm3": 3.1e+21, "valence_top_at": "zone-boundary point k = (0.5, 0, 0.5)", "distance_to_the_next_valence_band_eV": 0.07}, "structure": {"cell": {"a": 4.929, "c": 16.25}, "sites": [["Na", "6c", 0, 0, 0.1979], ["Mg", "3a", 0, 0, 0], ["C", "6c", 0, 0, 0.4097], ["O", "18f", 0.0432, 0.451, 0.2556]], "relaxed_in": "r²SCAN", "starting_structure": "a measured one from the Crystallography Open Database"}, "ground_state": {"method": "r²SCAN", "program": "dft", "energy_above_hull_meV_per_atom": 0, "magnetic_order": "none"}, "notes_on_the_results": {"notes": ["Holes, whose edge lies at the zone-boundary point k = (0.5, 0, 0.5): 19.4 mₑ in the ab plane and 65 along c, with a harmonic mean of 25.3. Their density-of-states mass, with all bands and valleys, is 25.1 mₑ. At the edge's own wavevector, the next band lies 0.16 eV lower. Among the states within 0.1 eV of the edge, that vertical distance falls to about 0.07 eV."]}, "run_times": {"this_property": ["r²SCAN single point with band energies, 2 runs (11 atoms, 98 k-points): 10 s (bands at 81 k-points) and 11 s (bands at 114 k-points) on 4 vCPUs (AMD EPYC).", "r²SCAN single point with band energies, 3 runs (11 atoms, 98 k-points): from 7 s (bands at 239 k-points) to 9 s (bands at 320 k-points) on 16 vCPUs (AMD EPYC), summing to 24 s.", "BoltzTraP2, band interpolation and Boltzmann transport (11 atoms, 3 bands, 394 irreducible k-points): 6 s on 4 vCPUs (AMD EPYC).", "Together these used 8.2 vCPU-minutes."]}}